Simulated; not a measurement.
{"formula": "Cs", "space_group": "Fm-3m", "property": "sound speeds, the Debye temperature, and rough estimates of the thermal conductivity", "method": {"name": "Christoffel's equation for sound, starting from the crystal as relaxed in vdW-DF2", "program": "VASP 6.6.1", "run_in": "vdW-DF2", "by_quantity": ["Debye temperature, longitudinal speed of sound, transverse speed of sound: vdW-DF2, from the elastic constants"], "in_general": "The elastic constants, from strained cells in the ground state's own method, give the speeds and the Debye temperature. Cahill's model gives the conductivity of a glass, and Slack's formula a rough one for the crystal, with no scattering calculated and the anharmonicity guessed from Poisson's ratio. In our test on 51 measured crystals, with r²SCAN's elastic constants, Slack's was typically off by a factor of 2.6, either way. The ground state's own program gives the stresses. Our own scripts fit the elastic constants to them, and apply the published formulas."}, "values": {"longitudinal_sound_speed_of_a_polycrystal_in_km/s": 1.28, "shear_sound_speed_of_a_polycrystal_in_km/s": 0.61, "Debye_mean_of_the_sound_speeds_in_km/s": 0.67, "highest_sound_speed_in_any_direction_in_km/s": 1.42, "lowest_sound_speed_in_any_direction_in_km/s": 0.4, "acoustic_impedance_of_a_polycrystal_in_MRayl": 2.6, "Debye_temperature_from_the_elastic_constants_in_K": 42, "least_lattice_thermal_conductivity_at_300_K_by_Cahill's_model_in_W/(m_K)": 0.06, "lattice_thermal_conductivity_at_300_K_by_Slack's_formula_in_W/(m_K)": null}, "structure": {"cell": {"a": 7.57}, "sites": [["Cs", "4a", 0, 0, 0]], "relaxed_in": "vdW-DF2", "starting_structure": "a calculated one from the Materials Project"}, "notes_on_the_results": {"notes": ["Sound, from the elastic constants by VASP's vdW-DF2: in a polycrystal 1.28 km/s lengthwise and 0.61 in shear, from a bulk modulus of 2.3 GPa, a shear modulus of 0.8 GPa and a density of 2.04 g/cm³. Its acoustic impedance is 2.6 MRayl.", "The three waves' speeds in km/s are 1.16, 0.81 and 0.81 along a. Over all directions they range from 0.40 to 1.42.", "Debye temperature: 42 K, from a mean speed of 0.67 km/s, which is over the single crystal's directions and weights the slowest waves most.", "Cahill's model gives 0.06 W/(m K) at 300 K for the conductivity that its lattice would have as a glass, which is roughly the least that it could have.", "In vdW-DF2 it is a metal, whose electrons carry and scatter heat, so Slack's estimate is left out."]}, "run_times": {"this_calculation": ["The learned potential PET-OMat, finite-difference Hessian to precondition DFT's relaxation, 2 runs (1 atom): 1 s each on 4 vCPUs (AMD EPYC).", "VASP, vdW-DF2 relaxation in a fixed cell for the elastic constants, 2 runs (1 atom, 15×15×15 k-mesh, 1 step): 1.8 to 2.2 min each on 16 vCPUs (AMD EPYC).", "Together these used 64 vCPU-minutes."]}}